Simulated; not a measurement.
{"material": "Bi(0001) on NbC(001) (rock salt structure)", "family": "metal films on conducting carbides and nitrides", "design": {"metal": "Bi(0001)", "substrate": "NbC(001)"}, "interface": "Bi(0001) on NbC(001) (rock salt structure)", "metal_structure": "α-arsenic", "model": "A clean film on a clean face, at 0 K. It is strained to a common cell with at least six of its atoms to a layer, and never to a smaller one or a multiple of that, even where the two lattices match, so it usually meets the face at many different sites. The work of adhesion is the work to part them, or twice the metal's surface energy if that is less. The contact angle follows from it by the Young–Dupré equation.", "method": "r²SCAN+rVV10 with PAW at 450 eV, in the DFT code. The learned potential PET-MAD searched for the face's reconstruction and the film's placing, and DFT relaxed the lowest that it found, with the ceramic's lower half held and the film's outer layers rigid. There is no dipole correction. Each material's crystal and surface energy, and an insulator's band edges, were calculated once beforehand, and aren't among this design's timed runs.", "check_against_measurements": {"summary": "The work of adhesion was compared with published wetting, mostly read at second hand (Samsonov 1980, Xiao 1996, Nicholas 1998, Frage 2002, and others). Nearly all is of liquid drops, whose works were divided by 0.78, the median ratio of the liquids' measured tensions to the calculated surface energies. Only six pairs on these crystals were scored, too few for a verdict. Changes between Ag, Cu, Co and Ni on TiN were 0.89 J/m² off, against 1.68 for predicting none. The one change of substrate was 2.7 J/m² off, against a single doubtful angle for Co on ZrN, so the least change is supported only for a change of metal. On TiN and TiC, Ag, Cu, Co and Sn came out 0.5 to 1.2 J/m² too high. Pairs that reacted in the laboratory or were disputed were left out, though some are allowed here, such as Co on TiC. The angle was not scored, and the height is unchecked. Those six are all on the rock salt structure. Two that were found later, Cu on Mo₂C and Ag on Ti₂SnC, were missed by 0.1 and 0.2 J/m². The second was calculated to wet fully, so its value is just twice silver's surface energy. The other structures are unchecked, as are films of Sb, Bi and compounds.", "properties": {"work of adhesion": {"bar": "missed, with an error in a change of 1.30 J/m² where at most 0.45 was allowed, on 4 independent changes where 8 were needed", "least_change_taken_as_resolved": "1.5 J/m²"}}}, "warnings": ["There is no spin–orbit coupling, which weakens the bonds of metallic bismuth, and lowers the conduction edge of a compound of lead or bismuth."], "work_of_adhesion_J_per_m2": 0.62, "work_to_part_J_per_m2": 0.68, "work_to_part_before_sides_relax_J_per_m2": 0.74, "work_to_part_by_PET_MAD_J_per_m2": 0.29, "given_back_as_sides_relax_J_per_m2": {"film": 0.02, "ceramic": 0.04}, "contact_angle_degrees": 0, "metal_surface_energy_J_per_m2": 0.31, "ceramic_surface_energy_mean_of_both_faces_J_per_m2": 1.97, "first_layer_above_highest_ceramic_atom_angstrom": 2.91, "first_layer_to_nearest_ceramic_atom": {"Bi–Nb": {"least_angstrom": 3.12, "mean_angstrom": 3.27, "film_atoms": 7, "film_atoms_near_the_least": 6, "near_means_within_angstrom": 0.35}, "Bi–C": {"least_angstrom": 2.88, "mean_angstrom": 3.24, "film_atoms": 7, "film_atoms_near_the_least": 3, "near_means_within_angstrom": 0.35}}, "in_the_top_angstrom_of_a_cell_of_the_bare_face": "1 C and 1 Nb", "area_angstrom2": 120.2, "film_principal_strains": [0.0269, -0.0554], "angle_as_laid_between_film_shortest_in_plane_bond_and_face_shortest_repeat_degrees": 11.3, "k_mesh": [6, 1, 1], "crystals": ["Bi is indexed in R-3m, with a = 4.521 Å, c = 12.034 Å, as DFT relaxed it. It started from the Crystallography Open Database's entry 9009658, which PET-MAD relaxed first."], "structure_relaxed_by_PET_MAD": {"cell_angstrom": [[3.165, 3.165, 0.0], [-18.987, 18.987, 0.0], [0.0, 0.0, 30.876]], "elements": ["Nb", "Nb", "Nb", "Nb", "Nb", "Nb", "Nb", "Nb", "Nb", "Nb", "Nb", "Nb", "C", "C", "C", "C", "C", "C", "C", "C", "C", "C", "C", "C", "Nb", "Nb", "Nb", "Nb", "Nb", "Nb", "Nb", "Nb", "Nb", "Nb", "Nb", "Nb", "C", "C", "C", "C", "C", "C", "C", "C", "C", "C", "C", "C", "Nb", "Nb", "Nb", "Nb", "Nb", "Nb", "Nb", "Nb", "Nb", "Nb", "Nb", "Nb", "C", "C", "C", "C", "C", "C", "C", "C", "C", "C", "C", "C", "Nb", "Nb", "Nb", "Nb", "Nb", "Nb", "Nb", "Nb", "Nb", "Nb", "Nb", "Nb", "C", "C", "C", "C", "C", "C", "C", "C", "C", "C", "C", "C", "Bi", "Bi", "Bi", "Bi", "Bi", "Bi", "Bi", "Bi", "Bi", "Bi", "Bi", "Bi", "Bi", "Bi", "Bi", "Bi", "Bi", "Bi", "Bi", "Bi", "Bi", "Bi", "Bi", "Bi", "Bi", "Bi", "Bi", "Bi", "Bi", "Bi", "Bi", "Bi", "Bi", "Bi", "Bi", "Bi", "Bi", "Bi", "Bi", "Bi", "Bi", "Bi"], "positions_angstrom": [[-14.241, 17.405, 5.676], [-14.241, 20.569, 5.676], [-11.076, 14.24, 5.676], [-11.076, 17.405, 5.676], [-7.912, 11.076, 5.676], [-7.912, 14.24, 5.676], [-4.747, 7.911, 5.676], [-4.747, 11.076, 5.676], [-1.583, 4.746, 5.676], [-1.583, 7.911, 5.676], [1.582, 1.582, 5.676], [1.582, 4.746, 5.676], [-15.823, 18.986, 5.5], [3.164, 3.163, 5.5], [-12.659, 15.822, 5.5], [-12.659, 18.986, 5.5], [-9.494, 12.657, 5.5], [-9.494, 15.822, 5.5], [-6.33, 9.492, 5.5], [-6.33, 12.657, 5.5], [-3.165, 6.328, 5.5], [-3.165, 9.492, 5.5], [-0.001, 3.163, 5.5], [-0.001, 6.328, 5.5], [-15.823, 15.823, 7.774], [-15.823, 18.987, 7.774], [-12.658, 12.658, 7.774], [-12.658, 15.823, 7.774], [-9.494, 9.494, 7.774], [-9.494, 12.658, 7.774], [-6.329, 6.329, 7.774], [-6.329, 9.494, 7.774], [-3.164, 3.164, 7.774], [-3.164, 6.329, 7.774], [0.0, 0.0, 7.774], [-0.0, 3.164, 7.774], [-14.24, 17.405, 7.774], [-17.405, 17.405, 7.774], [-11.076, 14.24, 7.774], [-14.24, 14.24, 7.774], [-7.911, 11.076, 7.774], [-11.076, 11.076, 7.774], [-4.747, 7.911, 7.774], [-7.911, 7.911, 7.774], [-1.582, 4.747, 7.774], [-4.747, 4.747, 7.774], [1.582, 1.582, 7.774], [-1.582, 1.582, 7.774], [-14.246, 17.406, 9.973], [-17.419, 17.428, 9.994], [-11.075, 14.238, 9.97], [-14.25, 14.233, 9.966], [-7.91, 11.08, 9.973], [-11.07, 11.084, 9.967], [-4.765, 7.917, 9.994], [-7.898, 7.887, 9.987], [-1.584, 4.749, 9.958], [-4.765, 4.761, 9.977], [1.602, 1.573, 9.991], [-1.564, 1.569, 9.97], [-15.814, 18.985, 10.042], [0.002, 0.004, 10.042], [-12.667, 15.812, 10.024], [-15.831, 15.824, 10.031], [-9.488, 12.664, 10.025], [-12.66, 12.656, 10.031], [-6.34, 9.491, 10.042], [-9.486, 9.489, 10.03], [-3.171, 6.329, 10.032], [-6.335, 6.32, 10.044], [0.005, 3.161, 10.028], [-3.165, 3.163, 10.019], [-15.825, 15.815, 12.113], [-15.807, 18.983, 12.162], [-12.664, 12.657, 12.111], [-12.671, 15.807, 12.125], [-9.497, 9.501, 12.112], [-9.491, 12.674, 12.131], [-6.336, 6.315, 12.178], [-6.351, 9.495, 12.155], [-3.168, 3.163, 12.1], [-3.171, 6.324, 12.117], [-18.989, 19.002, 12.175], [-0.001, 3.17, 12.112], [-14.235, 17.381, 12.321], [-14.225, 20.576, 12.344], [-11.085, 14.238, 12.322], [-11.103, 17.379, 12.306], [-7.921, 11.098, 12.315], [-7.893, 14.261, 12.314], [-4.764, 7.895, 12.35], [-4.771, 11.064, 12.34], [-1.582, 4.744, 12.303], [-1.573, 7.891, 12.33], [-17.401, 20.581, 12.345], [1.564, 4.765, 12.316], [-14.961, 18.735, 15.416], [-13.386, 14.77, 15.357], [-9.032, 13.619, 15.355], [-7.446, 9.652, 15.379], [-3.067, 8.862, 15.429], [-1.778, 4.752, 15.283], [-19.352, 19.531, 15.358], [-17.432, 17.982, 17.092], [-12.79, 17.227, 16.993], [-11.54, 12.963, 16.986], [-6.903, 12.143, 16.975], [-5.532, 8.093, 17.119], [-1.08, 7.172, 17.004], [-18.768, 22.057, 16.927], [-16.485, 20.661, 19.752], [-15.129, 16.592, 19.752], [-10.608, 15.688, 19.752], [-9.252, 11.62, 19.752], [-4.731, 10.716, 19.752], [-3.375, 6.647, 19.752], [-2.019, 2.578, 19.752], [-14.526, 19.004, 21.365], [-13.17, 14.935, 21.365], [-8.649, 14.031, 21.365], [-7.293, 9.962, 21.365], [-2.772, 9.058, 21.365], [-1.416, 4.989, 21.365], [-19.047, 19.908, 21.365], [-17.088, 18.25, 23.763], [-12.567, 17.346, 23.763], [-11.211, 13.277, 23.763], [-6.69, 12.373, 23.763], [-5.334, 8.304, 23.763], [-0.813, 7.4, 23.763], [-18.444, 22.319, 23.763], [-16.485, 20.661, 25.376], [-15.129, 16.592, 25.376], [-10.608, 15.688, 25.376], [-9.252, 11.62, 25.376], [-4.731, 10.716, 25.376], [-3.375, 6.647, 25.376], [-2.019, 2.578, 25.376]]}, "structure_relaxed_by_DFT": {"cell_angstrom": [[3.165, 3.165, 0.0], [-18.987, 18.987, 0.0], [0.0, 0.0, 30.876]], "elements": ["Nb", "Nb", "Nb", "Nb", "Nb", "Nb", "Nb", "Nb", "Nb", "Nb", "Nb", "Nb", "C", "C", "C", "C", "C", "C", "C", "C", "C", "C", "C", "C", "Nb", "Nb", "Nb", "Nb", "Nb", "Nb", "Nb", "Nb", "Nb", "Nb", "Nb", "Nb", "C", "C", "C", "C", "C", "C", "C", "C", "C", "C", "C", "C", "Nb", "Nb", "Nb", "Nb", "Nb", "Nb", "Nb", "Nb", "Nb", "Nb", "Nb", "Nb", "C", "C", "C", "C", "C", "C", "C", "C", "C", "C", "C", "C", "Nb", "Nb", "Nb", "Nb", "Nb", "Nb", "Nb", "Nb", "Nb", "Nb", "Nb", "Nb", "C", "C", "C", "C", "C", "C", "C", "C", "C", "C", "C", "C", "Bi", "Bi", "Bi", "Bi", "Bi", "Bi", "Bi", "Bi", "Bi", "Bi", "Bi", "Bi", "Bi", "Bi", "Bi", "Bi", "Bi", "Bi", "Bi", "Bi", "Bi", "Bi", "Bi", "Bi", "Bi", "Bi", "Bi", "Bi", "Bi", "Bi", "Bi", "Bi", "Bi", "Bi", "Bi", "Bi", "Bi", "Bi", "Bi", "Bi", "Bi", "Bi"], "positions_angstrom": [[-14.241, 17.405, 5.676], [-14.241, 20.569, 5.676], [-11.076, 14.24, 5.676], [-11.076, 17.405, 5.676], [-7.912, 11.076, 5.676], [-7.912, 14.24, 5.676], [-4.747, 7.911, 5.676], [-4.747, 11.076, 5.676], [-1.583, 4.746, 5.676], [-1.583, 7.911, 5.676], [1.582, 1.582, 5.676], [1.582, 4.746, 5.676], [-15.823, 18.986, 5.5], [3.164, 3.163, 5.5], [-12.659, 15.822, 5.5], [-12.659, 18.986, 5.5], [-9.494, 12.657, 5.5], [-9.494, 15.822, 5.5], [-6.33, 9.492, 5.5], [-6.33, 12.657, 5.5], [-3.165, 6.328, 5.5], [-3.165, 9.492, 5.5], [-0.001, 3.163, 5.5], [-0.001, 6.328, 5.5], [-15.823, 15.823, 7.774], [-15.823, 18.987, 7.774], [-12.658, 12.658, 7.774], [-12.658, 15.823, 7.774], [-9.494, 9.494, 7.774], [-9.494, 12.658, 7.774], [-6.329, 6.329, 7.774], [-6.329, 9.494, 7.774], [-3.164, 3.164, 7.774], [-3.164, 6.329, 7.774], [0.0, 0.0, 7.774], [0.0, 3.164, 7.774], [-14.24, 17.405, 7.774], [-17.405, 17.405, 7.774], [-11.076, 14.24, 7.774], [-14.24, 14.24, 7.774], [-7.911, 11.076, 7.774], [-11.076, 11.076, 7.774], [-4.747, 7.911, 7.774], [-7.911, 7.911, 7.774], [-1.582, 4.747, 7.774], [-4.747, 4.747, 7.774], [1.582, 1.582, 7.774], [-1.582, 1.582, 7.774], [-14.243, 17.404, 9.957], [-17.414, 17.422, 9.964], [-11.084, 14.243, 9.95], [-14.247, 14.231, 9.952], [-7.903, 11.072, 9.954], [-11.072, 11.081, 9.944], [-4.753, 7.914, 9.968], [-7.9, 7.891, 9.963], [-1.586, 4.752, 9.942], [-4.765, 4.759, 9.95], [1.601, 1.573, 9.962], [-1.566, 1.567, 9.95], [-15.82, 18.99, 10.049], [0.01, 0.0, 10.035], [-12.667, 15.82, 10.044], [-15.825, 15.823, 10.059], [-9.49, 12.658, 10.039], [-12.659, 12.655, 10.055], [-6.326, 9.486, 10.047], [-9.49, 9.494, 10.052], [-3.171, 6.328, 10.054], [-6.334, 6.33, 10.05], [0.003, 3.164, 10.051], [-3.164, 3.164, 10.043], [-15.824, 15.816, 12.116], [-15.81, 18.988, 12.151], [-12.661, 12.652, 12.119], [-12.664, 15.812, 12.138], [-9.495, 9.498, 12.11], [-9.492, 12.658, 12.124], [-6.328, 6.318, 12.164], [-6.336, 9.495, 12.146], [-3.163, 3.159, 12.104], [-3.164, 6.32, 12.121], [-18.983, 18.998, 12.15], [0.0, 3.171, 12.108], [-14.236, 17.391, 12.249], [-14.23, 20.582, 12.27], [-11.082, 14.231, 12.251], [-11.099, 17.382, 12.247], [-7.914, 11.092, 12.244], [-7.888, 14.25, 12.24], [-4.756, 7.904, 12.278], [-4.757, 11.067, 12.264], [-1.572, 4.738, 12.227], [-1.573, 7.9, 12.254], [-17.397, 20.578, 12.265], [1.574, 4.754, 12.249], [-14.892, 18.807, 15.241], [-13.328, 14.804, 15.174], [-8.982, 13.824, 15.159], [-7.378, 9.767, 15.178], [-3.032, 8.89, 15.282], [-1.809, 4.894, 15.095], [-19.278, 19.6, 15.201], [-17.358, 18.052, 16.931], [-12.741, 17.295, 16.784], [-11.424, 13.121, 16.857], [-6.834, 12.294, 16.724], [-5.52, 8.168, 16.931], [-1.047, 7.259, 16.89], [-18.736, 22.188, 16.669], [-16.536, 20.645, 19.334], [-15.18, 16.576, 19.334], [-10.659, 15.672, 19.334], [-9.303, 11.603, 19.334], [-4.782, 10.699, 19.334], [-3.426, 6.63, 19.334], [-2.07, 2.562, 19.334], [-14.577, 18.987, 20.946], [-13.221, 14.918, 20.946], [-8.7, 14.014, 20.946], [-7.344, 9.946, 20.946], [-2.823, 9.042, 20.946], [-1.467, 4.973, 20.946], [-19.098, 19.891, 20.946], [-17.139, 18.234, 23.345], [-12.618, 17.33, 23.345], [-11.262, 13.261, 23.345], [-6.741, 12.357, 23.345], [-5.385, 8.288, 23.345], [-0.864, 7.384, 23.345], [-18.495, 22.302, 23.345], [-16.536, 20.645, 24.958], [-15.18, 16.576, 24.958], [-10.659, 15.672, 24.958], [-9.303, 11.603, 24.958], [-4.782, 10.699, 24.958], [-3.426, 6.63, 24.958], [-2.07, 2.562, 24.958]]}, "work_of_adhesion_is_capped": "The calculated work to part is larger than the metal's own work of cohesion, so the work of adhesion is the latter. The work to part is the interface's, and a margin of under about 0.1 J/m² doesn't settle which would break first.", "run_times": ["search of a film's placings with PET-MAD (138 atoms): 98 s on 16 vCPUs (AMD EPYC).", "r²SCAN+rVV10 relaxation of a slab, 5 runs (42 to 138 atoms): 55 to 782 s each on 16 vCPUs (AMD EPYC, Intel Xeon)."]}